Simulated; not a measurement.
{"formula": "Y3Pd2Au3", "space_group": "P-62m", "property": "Bader charges", "method": {"name": "r²SCAN, with Bader's analysis of the density", "program": "our DFT code", "known_error": "In our tests on over 100 crystals, our DFT code's and VASP's mean charges of an element differed by 0.01 e in the median, and by about 0.3 e at most, in perchlorates, where our DFT code's match a calculation with all the electrons."}, "notes": ["A Bader charge is not an oxidation state: in a salt it's usually smaller, and in an alloy it also counts how the atoms share the space.", "Our own script averages the atoms' charges, and gives any maximum of the density on a bond between two like atoms of a non-metal or metalloid to those atoms.", "Electrons between the atoms, as in an electride, count as an atom's unless the density has a maximum there.", "The values leave out spin–orbit coupling."], "values": {"mean_charges_e": {"Y": 1.79, "Pd": -1.19, "Au": -0.99}, "mean_basin_volumes_Å3": {"Y": 14.8, "Pd": 22.9, "Au": 26.5}}, "structure": {"cell": {"a": 7.307, "c": 3.676}, "sites": [["Y", "3f", 0.3902, 0, 0], ["Pd", "2d", "1/3", "2/3", 0.5], ["Au", "3g", 0.764, 0, 0.5]], "relaxed_in": "r²SCAN", "starting_structure": "a calculated one from the Alexandria database"}, "ground_state": {"method": "r²SCAN", "program": "our DFT code", "energy_above_hull_meV_per_atom": 14, "magnetic_order": "none"}, "run_times": {"this_property": ["Our DFT code, r²SCAN single point with Bader charges (8 atoms, 686 k-points): 26 s on 4 vCPUs (AMD EPYC)."]}}